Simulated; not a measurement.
{"formula": "TlSe", "space_group": "I4/mcm", "property": "sound and Debye temperature", "units": {"longitudinal speed of sound": "km/s", "transverse speed of sound": "km/s", "Debye temperature": "K"}, "notes": ["The starting structure is a measured one from the Crystallography Open Database, with 8 atoms in the primitive cell.", "A method without structure_from relaxed the crystal itself. Its time sums all of its runs on this crystal, with any search of magnetic orders. A method with structure_from starts from that ground state, whose runs its time leaves out, and so does one with relaxed_again_from, which then relaxes the crystal by its own method. Runs on elements and free atoms, which many crystals share, are mostly left out too. Machines differ, so like runs' times can differ severalfold. K-points are counted before symmetry."], "calculated": {"the local density approximation": [{"method": "LDA, from the elastic constants", "program": "our DFT code", "structure_from": "LDA", "calculation": "Christoffel's equation for sound", "values": {"longitudinal speed of sound": 2.47, "transverse speed of sound": 1.32, "Debye temperature": 147}, "vCPU_hours": 1.4, "longest_run": "Our DFT code, LDA relaxation in a fixed cell for the elastic constants (8 atoms, 11×11×11 k-mesh, 5 steps): 2.0 min on 16 vCPUs (Intel Xeon)"}], "GGAs": [{"method": "AM05, from the elastic constants", "program": "VASP 6.6.1", "structure_from": "AM05", "calculation": "Christoffel's equation for sound", "values": {"longitudinal speed of sound": 2.14, "transverse speed of sound": 1.15, "Debye temperature": 124}}, {"method": "PBE, from the elastic constants", "program": "our DFT code", "structure_from": "PBE", "calculation": "Christoffel's equation for sound", "values": {"longitudinal speed of sound": 2.06, "transverse speed of sound": 1.08, "Debye temperature": 112}, "vCPU_hours": 1.2, "longest_run": "Our DFT code, PBE relaxation in a fixed cell for the elastic constants (8 atoms, 10×10×10 k-mesh, 11 steps): 1.9 min on 16 vCPUs (Intel Xeon)"}, {"method": "PBEsol, from the elastic constants", "program": "our DFT code", "structure_from": "PBEsol", "calculation": "Christoffel's equation for sound", "values": {"longitudinal speed of sound": 2.32, "transverse speed of sound": 1.26, "Debye temperature": 137}, "vCPU_hours": 1.3, "longest_run": "Our DFT code, PBEsol relaxation in a fixed cell for the elastic constants (8 atoms, 10×10×10 k-mesh, 4 steps): 88 s on 16 vCPUs (Intel Xeon)"}], "GGAs with dispersion forces": [{"method": "BEEF-vdW, from the elastic constants", "program": "VASP 6.6.1", "structure_from": "BEEF-vdW", "calculation": "Christoffel's equation for sound", "values": {"longitudinal speed of sound": 2.11, "transverse speed of sound": 1.14, "Debye temperature": 118}}, {"method": "optB86b-vdW, from the elastic constants", "program": "VASP 6.6.1", "structure_from": "optB86b-vdW", "calculation": "Christoffel's equation for sound", "values": {"longitudinal speed of sound": 2.34, "transverse speed of sound": 1.29, "Debye temperature": 139}}, {"method": "optB88-vdW, from the elastic constants", "program": "VASP 6.6.1", "structure_from": "optB88-vdW", "calculation": "Christoffel's equation for sound", "values": {"longitudinal speed of sound": 2.33, "transverse speed of sound": 1.25, "Debye temperature": 133}}, {"method": "PBE+D3, from the elastic constants", "program": "our DFT code", "structure_from": "PBE+D3", "calculation": "Christoffel's equation for sound", "values": {"longitudinal speed of sound": 2.33, "transverse speed of sound": 1.29, "Debye temperature": 139}, "vCPU_hours": 1.2, "longest_run": "Our DFT code, PBE+D3 relaxation in a fixed cell for the elastic constants (8 atoms, 10×10×10 k-mesh, 5 steps): 1.8 min on 16 vCPUs (Intel Xeon)"}, {"method": "rev-vdW-DF2, from the elastic constants", "program": "VASP 6.6.1", "structure_from": "rev-vdW-DF2", "calculation": "Christoffel's equation for sound", "values": {"longitudinal speed of sound": 2.31, "transverse speed of sound": 1.27, "Debye temperature": 136}}, {"method": "revPBE+D3, from the elastic constants", "program": "our DFT code", "structure_from": "revPBE+D3", "calculation": "Christoffel's equation for sound", "values": {"longitudinal speed of sound": 2.37, "transverse speed of sound": 1.35, "Debye temperature": 146}, "vCPU_hours": 1.2, "longest_run": "Our DFT code, revPBE+D3 relaxation in a fixed cell for the elastic constants (8 atoms, 10×10×10 k-mesh, 4 steps): 90 s on 16 vCPUs (AMD EPYC)"}, {"method": "rVV10, from the elastic constants", "program": "VASP 6.6.1", "structure_from": "rVV10", "calculation": "Christoffel's equation for sound", "values": {"longitudinal speed of sound": 2.36, "transverse speed of sound": 1.24, "Debye temperature": 132}}, {"method": "vdW-DF-cx, from the elastic constants", "program": "VASP 6.6.1", "structure_from": "vdW-DF-cx", "calculation": "Christoffel's equation for sound", "values": {"longitudinal speed of sound": 2.4, "transverse speed of sound": 1.34, "Debye temperature": 146}}, {"method": "vdW-DF2, from the elastic constants", "program": "VASP 6.6.1", "structure_from": "vdW-DF2", "calculation": "Christoffel's equation for sound", "values": {"longitudinal speed of sound": 2.12, "transverse speed of sound": 1.09, "Debye temperature": 111}}, {"method": "vdW-DF3-opt2, from the elastic constants", "program": "VASP 6.6.1", "structure_from": "vdW-DF3-opt2", "calculation": "Christoffel's equation for sound", "values": {"longitudinal speed of sound": 2.33, "transverse speed of sound": 1.28, "Debye temperature": 138}}], "meta-GGAs": [{"method": "LAK, from the elastic constants", "program": "VASP 6.6.1", "structure_from": "LAK", "calculation": "Christoffel's equation for sound", "values": {"longitudinal speed of sound": 2.28, "transverse speed of sound": 1.19, "Debye temperature": 122}}, {"method": "MS2, from the elastic constants", "program": "VASP 6.6.1", "structure_from": "MS2", "calculation": "Christoffel's equation for sound", "values": {"longitudinal speed of sound": 2.32, "transverse speed of sound": 1.27, "Debye temperature": 137}}, {"method": "OFR2, from the elastic constants", "program": "VASP 6.6.1", "structure_from": "OFR2", "calculation": "Christoffel's equation for sound", "values": {"longitudinal speed of sound": 2.37, "transverse speed of sound": 1.27, "Debye temperature": 138}}, {"method": "revTPSS, from the elastic constants", "program": "VASP 6.6.1", "structure_from": "revTPSS", "calculation": "Christoffel's equation for sound", "values": {"longitudinal speed of sound": 2.35, "transverse speed of sound": 1.34, "Debye temperature": 145}}, {"method": "r²SCAN+D3, from the elastic constants", "program": "our DFT code", "structure_from": "r²SCAN+D3", "calculation": "Christoffel's equation for sound", "values": {"longitudinal speed of sound": 2.42, "transverse speed of sound": 1.33, "Debye temperature": 144}, "vCPU_hours": 1.7, "longest_run": "Our DFT code, r²SCAN+D3 relaxation in a fixed cell for the elastic constants (8 atoms, 10×10×10 k-mesh, 6 steps): 2.7 min on 16 vCPUs (AMD EPYC)"}, {"method": "r²SCAN+rVV10, from the elastic constants", "program": "our DFT code", "structure_from": "r²SCAN+rVV10", "calculation": "Christoffel's equation for sound", "values": {"longitudinal speed of sound": 2.48, "transverse speed of sound": 1.36, "Debye temperature": 147}, "vCPU_hours": 2.5, "longest_run": "Our DFT code, r²SCAN+rVV10 relaxation in a fixed cell for the elastic constants (8 atoms, 10×10×10 k-mesh, 6 steps): 5.3 min on 16 vCPUs (Intel Xeon)"}, {"method": "r²SCAN, from the elastic constants", "program": "our DFT code", "structure_from": "r²SCAN", "calculation": "Christoffel's equation for sound", "values": {"longitudinal speed of sound": 2.34, "transverse speed of sound": 1.26, "Debye temperature": 134}, "vCPU_hours": 1.5, "longest_run": "Our DFT code, r²SCAN relaxation in a fixed cell for the elastic constants (8 atoms, 10×10×10 k-mesh, 4 steps): 1.9 min on 16 vCPUs (AMD EPYC)"}, {"method": "r²SCAN, from the elastic constants", "program": "VASP 6.6.1", "structure_from": "r²SCAN", "calculation": "Christoffel's equation for sound", "values": {"longitudinal speed of sound": 2.34, "transverse speed of sound": 1.26, "Debye temperature": 134}}, {"method": "SCAN, from the elastic constants", "program": "VASP 6.6.1", "structure_from": "SCAN", "calculation": "Christoffel's equation for sound", "values": {"longitudinal speed of sound": 2.34, "transverse speed of sound": 1.24, "Debye temperature": 132}}], "hybrid functionals": [{"method": "HSE06+D3, from the polycrystal's moduli", "program": "our DFT code", "structure_from": "HSE06+D3", "calculation": "small strains in HSE06", "notes": ["Our DFT code strained the relaxed crystal in HSE06+D3. Its stresses aren't corrected for its coarse k-mesh, since r²SCAN may not hold this insulator's state."], "values": {"Debye temperature": 158}, "vCPU_hours": 6.9, "longest_run": "Our DFT code, HSE06+D3 relaxation in a fixed cell for the elastic constants (8 atoms, 45 k-points, 7 steps): 11 min on 16 vCPUs (Intel Xeon)"}, {"method": "HSE06, from the polycrystal's moduli", "program": "our DFT code", "structure_from": "HSE06", "calculation": "small strains in HSE06", "notes": ["Our DFT code strained the relaxed crystal in HSE06. Its stresses are corrected for a coarse k-mesh by runs of r²SCAN."], "values": {"Debye temperature": 129}, "vCPU_hours": 3.1, "longest_run": "Our DFT code, HSE06 relaxation in a fixed cell for the elastic constants (8 atoms, 32 k-points, 3 steps): 2.4 min on 16 vCPUs (AMD EPYC)"}, {"method": "HSEsol, from the polycrystal's moduli", "program": "our DFT code", "structure_from": "HSEsol", "calculation": "small strains in a hybrid", "caution": "Some of these results are doubtful; see the notes after them.", "values": {"Debye temperature": 145}, "vCPU_hours": 5.0, "longest_run": "Our DFT code, HSEsol relaxation in a fixed cell for the elastic constants (8 atoms, 32 k-points, 7 steps): 4.2 min on 16 vCPUs (Intel Xeon)", "notes_on_the_results": {"notes": ["Our DFT code strained the relaxed crystal in HSEsol. Its stresses aren't corrected for its coarse k-mesh, since r²SCAN's gap is so narrow that a strain may close it."]}}, {"method": "PBE0, from the polycrystal's moduli", "program": "our DFT code", "structure_from": "PBE0", "calculation": "small strains in a hybrid", "notes": ["Our DFT code strained the relaxed crystal in PBE0. Its stresses are corrected for a coarse k-mesh by runs of r²SCAN."], "values": {"Debye temperature": 131}, "vCPU_hours": 2.5, "longest_run": "Our DFT code, PBE0 relaxation in a fixed cell for the elastic constants (8 atoms, 32 k-points, 3 steps): 3.6 min on 16 vCPUs (Intel Xeon)"}, {"method": "r²SCAN0, from the polycrystal's moduli", "program": "our DFT code", "structure_from": "r²SCAN0", "calculation": "small strains in a hybrid", "notes": ["Our DFT code strained the relaxed crystal in r²SCAN0. Its stresses are corrected for a coarse k-mesh by runs of r²SCAN."], "values": {"Debye temperature": 141}, "vCPU_hours": 2.8, "longest_run": "Our DFT code, r²SCAN0 relaxation in a fixed cell for the elastic constants (8 atoms, 32 k-points, 3 steps): 4.8 min on 16 vCPUs (Intel Xeon)"}, {"method": "r²SCANh, from the polycrystal's moduli", "program": "our DFT code", "structure_from": "r²SCANh", "calculation": "small strains in a hybrid", "notes": ["Our DFT code strained the relaxed crystal in r²SCANh. Its stresses are corrected for a coarse k-mesh by runs of r²SCAN."], "values": {"Debye temperature": 139}, "vCPU_hours": 1.5, "longest_run": "Our DFT code, r²SCANh relaxation in a fixed cell for the elastic constants (8 atoms, 32 k-points, 1 step): 53 s on 16 vCPUs (AMD EPYC)"}]}, "without_a_value": [{"methods": ["Christoffel's equation for sound, on RPBE in our DFT code"], "why": "It ran, and gave no value of this that we count. Its report says: Stiffness: a strain of about 1% moves atoms by up to 0.40 Å, too far for the stresses to be taken as linear in it, so there are no reliable elastic constants."}, {"methods": ["Christoffel's equation for sound, on revPBE in our DFT code"], "why": "It ran, and gave no value of this that we count. Its report says: Stiffness: a strain of about 1% moves atoms by up to 0.31 Å, too far for the stresses to be taken as linear in it, so there are no reliable elastic constants."}, {"methods": ["Christoffel's equation for sound, on BLYP in our DFT code"], "why": "It ran, and gave no value of this that we count. Its report says: Stiffness: a strain of about 1% moves atoms by up to 0.44 Å, too far for the stresses to be taken as linear in it, so there are no reliable elastic constants."}, {"methods": ["Christoffel's equation for sound, on r²SCAN+D4 in our DFT code"], "why": "It ran, and gave no value of this that we count. Its report says: Sound, from the elastic constants by our DFT code's r²SCAN+D4: not settled. By the program dftd4, D4's coefficients change steeply with the strain, as they do at a step in that term, so the stresses give no reliable elastic constants."}, {"methods": ["small strains in a hybrid, on B3LYP in our DFT code"], "why": "It ran, and gave no value of this that we count. Its report says: There are no elastic constants in B3LYP. The strained cells are first relaxed in r²SCAN, from the hybrid's structure. There a strain of about 1% moves atoms by up to 0.42 Å, too far for the stresses to be taken as linear in it, and one cell gains 5 meV per atom by that. So in that functional, and at that lattice, the crystal is very soft along that motion, or unstable."}]}